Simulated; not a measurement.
{"material": "amorphous MgAl₂O₄", "defect": "Os in place of Mg", "method": "These results are calculated by density functional theory, in the hybrid HSE06 unless a key names another functional. The film is modelled by 6 periodic cells, with no surface, which were chosen from 8 for a low energy and a wide gap. First the learned potential PET-MAD-S 1.6 quenched them from the melt at about 60 K/ps, with springs to keep hot anions from pairing. r²SCAN then aged each by keeping whichever of over 100 local disturbances lowered it, and r²SCAN+rVV10 relaxed it to zero stress. Plain r²SCAN then relaxed its atoms once more. Each site is a random Mg atom of a cell. The film only relaxes about the defect, and isn't melted or annealed with it, so an impurity that was there during growth may be bonded otherwise. Our plane-wave PAW DFT code relaxed each charge at fixed volume and spin, first in r²SCAN (500 eV) from distorted starts and from the neighbouring charges' structures, and then in HSE06 (450 eV) from the best of those, at the k-point (¼, ¼, ¼), with Γ too for the band edges. Spin–orbit coupling and zero-point motion are left out. Charged cells have Kumagai and Oba's correction, and vertical levels that of Gake et al., both in our own code, with the film's dielectric constants from perturbation theory in r²SCAN, at Γ in one to three of its cells.", "known_error": "In our tests, mostly on vacancies, H and main-group guests in oxides and nitrides, a site's thermodynamic level in HSE06 moved by 0.05 eV in VASP at the same structures (root mean square), by 0.2 in a cell four times as large, and by 0.2 with 60% more starts, which moved a mean of six sites by 0.1. Most hardly moved, and a few by 1 eV or more. Those starts moved HSE06's vertical levels by 0.4 eV, and formation energies in both HSE06 and r²SCAN by 0.2, apart from two sites in Si₃N₄. Where we compared them, HSE06's gaps of such cells lay from about 1.5 eV under measured ones (SiO₂ and AlN) to about 1 over (Nb₂O₅), so whether a level near an edge is in a real film's gap isn't settled.", "check_against_measurements": "In HSE06, eleven vertical levels in amorphous oxides were 0.9 eV from measured absorption, photoemission and detrapping energies (root mean square), which misses our bar of 0.6, though an absorption also has the attraction that these leave out. The error in a change was 1.2 eV, against 2.1 for predicting none. HSE06's thermodynamic levels in two silicate glasses failed against redox potentials in melts: under 80% of pairs were in order, and changes were worse than predicting none. A melt compensates each charge and these cells don't, and the errors follow the defect's charge, by about 1 eV for each unit.", "definitions": "A level is the Fermi level at which two relaxed charges are equal in energy, whatever barrier lies between them. A vertical level keeps the atoms of its first charge, and has no attraction between electron and hole. Each method's edges are its own highest filled and lowest empty levels of the same cell with nothing added. They can be tail states, and they and the film's own traps can lie on the miscoordinated atoms that a fast quench leaves. U is the level at which a charge gains an electron less that at which it loses one. It is given only at sites where every carrier is on or beside the defect, and the spin on the Os changes in both steps with no bond between anions made or broken, so its mean needn't be the difference of the mean levels. A carrier counts as spread if under about half of it lies in a sphere of 15 atoms' volume. So small a cell can't hold a shallow, hydrogen-like state. A state with no unpaired electron is spin-restricted. Each method has its own state of each charge, which is the lowest that it found, except that one with a spread carrier has to be 0.7 eV lower to count, and one with a carrier trapped elsewhere 0.5 eV. Charges that weren't tried can be lower, as the film itself can trap further carriers. A bond is any contact within 0.45 Å of the covalent radii's sum that no third atom bridges at over 80°. Formation energies have the Fermi level at the method's own valence edge, and exchange atoms with hcp Os and hcp Mg. They leave out what the glass itself gained, where undoing the defect shows a gain. If the Os held all the change, its formal valence would be the charge plus 2. An atom's spin or share is that in its Voronoi cell.", "charges_tried": ["+3", "+2", "+1", "0", "−1"], "charges_left_out_as_too_large_for_the_cell": ["+4"], "site": "1 of 6", "place_angstrom": [7.63, 3.83, 8.84], "bonds_of_the_Mg_that_was_there_in_r2scan": "O at 1.99, O at 2.04, O at 2.05, O at 2.13, O at 2.19 Å", "the_host_cells_atoms_by_number_of_bonds_in_r2scan": {"Al": {"4": 15, "5": 14, "6": 1}, "Mg": {"4": 8, "5": 6, "6": 1}, "O": {"2": 1, "3": 34, "4": 25}}, "structure_before_relaxing_made_from_the_r2scan_host": {"lattice_angstrom": [[10.447, 0.019, -0.04], [0.021, 10.266, 0.181], [-0.04, 0.179, 10.483]], "positions_angstrom": {"Al1": [1.26, 9.81, 3.85], "Al2": [0.5, 5.47, 6.06], "Al3": [0.88, 9.59, 0.73], "Al4": [9.5, 1.02, 5.87], "Al5": [7.28, 7.59, 9.92], "Al6": [8.82, 6.41, 8.09], "Al7": [5.81, 3.59, 3.94], "Al8": [3.01, 1.25, 1.59], "Al9": [2.69, 9.31, 6.82], "Al10": [2.61, 4.46, 4.42], "Al11": [8.78, 2.96, 1.05], "Al12": [8.59, 1.31, 3.38], "Al13": [6.08, 1.05, 8.55], "Al14": [-0.02, 8.35, 6.32], "Al15": [10.11, 1.51, 8.99], "Al16": [6.67, 5.59, 6.21], "Al17": [2.53, 4.34, 1.5], "Al18": [4.44, 6.99, 9.82], "Al19": [10.18, 4.74, 2.85], "Al20": [4.85, 5.85, 2.76], "Al21": [2.59, 7.57, 1.63], "Al22": [6.97, 7.8, 2.28], "Al23": [10.04, 7.88, 3.13], "Al24": [8.16, 9.79, 7.99], "Al25": [4.93, 3.29, 6.98], "Al26": [8.31, 9.95, 0.69], "Al27": [6.52, 5.01, 0.51], "Al28": [3.02, 1.26, 8.93], "Al29": [1.56, 2.87, 6.96], "Al30": [5.95, 0.3, 2.87], "Mg31": [8.68, 3.75, 5.47], "Mg32": [3.55, 6.3, 6.71], "Mg33": [9.9, 6.55, 0.6], "Mg34": [7.75, 8.5, 5.01], "Mg35": [5.0, 9.57, 0.45], "Mg36": [0.29, 4.43, 9.39], "Mg37": [1.4, 7.34, 9.02], "Mg38": [5.56, 8.5, 7.25], "Mg39": [3.33, 4.59, 9.17], "Mg40": [4.09, 8.54, 4.29], "Mg41": [5.49, 2.54, 1.22], "Mg42": [0.75, 2.35, 4.04], "Mg43": [6.4, 1.0, 5.35], "Mg44": [3.48, 1.31, 4.71], "O45": [8.1, 4.94, 7.19], "O46": [8.33, 7.61, 3.38], "O47": [6.29, 2.11, 3.04], "O48": [1.29, 7.9, 0.38], "O49": [3.16, 6.56, 8.63], "O50": [5.9, 4.55, 2.19], "O51": [6.51, 10.25, 7.29], "O52": [3.9, 7.97, 0.52], "O53": [0.26, 6.43, 2.46], "O54": [2.41, 2.96, 5.32], "O55": [3.41, 2.98, 7.92], "O56": [8.26, 8.09, 8.47], "O57": [1.31, 1.8, 8.44], "O58": [5.7, 8.05, 9.17], "O59": [10.15, 0.65, 4.17], "O60": [3.54, 2.92, 1.36], "O61": [8.13, 1.91, 5.16], "O62": [8.53, 8.11, 0.65], "O63": [0.98, 4.48, 7.48], "O64": [10.07, 4.85, 4.65], "O65": [2.24, 0.46, 0.18], "O66": [4.96, 10.26, 4.51], "O67": [8.47, 1.17, 1.51], "O68": [6.98, 4.56, 4.82], "O69": [6.47, 6.74, 0.97], "O70": [3.47, 0.06, 7.75], "O71": [7.61, 5.84, 9.54], "O72": [6.65, 9.45, 1.67], "O73": [9.95, 10.44, 10.28], "O74": [6.72, 7.32, 6.18], "O75": [9.02, 9.45, 6.33], "O76": [9.4, 4.67, 1.2], "O77": [1.54, 4.07, 2.99], "O78": [4.29, 4.69, 4.03], "O79": [7.11, 3.31, 0.3], "O80": [9.12, 1.01, 7.67], "O81": [9.45, 2.94, 2.91], "O82": [1.84, 4.65, 10.42], "O83": [4.72, 1.17, 9.65], "O84": [0.08, 2.43, 6.05], "O85": [3.9, 8.13, 6.25], "O86": [7.34, 0.18, 9.45], "O87": [1.24, 8.59, 7.5], "O88": [9.44, 2.98, 9.72], "O89": [2.2, 10.16, 5.4], "O90": [4.61, 0.6, 1.73], "O91": [6.28, 2.67, 7.94], "O92": [7.46, 10.18, 4.02], "O93": [10.21, 6.29, 9.2], "O94": [5.47, 7.4, 3.31], "O95": [2.14, 5.79, 5.45], "O96": [2.59, 8.63, 3.02], "O97": [5.09, 2.52, 5.4], "O98": [3.23, 5.92, 1.98], "O99": [0.41, 8.31, 4.65], "O100": [2.06, 1.15, 3.04], "O101": [4.9, 5.28, 10.12], "O102": [0.18, 9.35, 2.34], "O103": [5.09, 5.05, 6.88], "O104": [9.89, 6.76, 6.63], "Os105": [7.63, 3.83, 8.84]}}, "gap_in_hse06_ev": 5.34, "gap_in_r2scan_ev": 4.27, "levels": [{"charges": "+3/+2", "above_valence_edge_in_hse06_ev": 1.11, "below_conduction_edge_in_hse06_ev": 4.23, "above_valence_edge_in_r2scan_ev": 0.44}, {"charges": "+2/+1", "above_valence_edge_in_hse06_ev": 1.8, "below_conduction_edge_in_hse06_ev": 3.54, "above_valence_edge_in_r2scan_ev": 1.0}, {"charges": "+1/0", "above_valence_edge_in_hse06_ev": 3.02, "below_conduction_edge_in_hse06_ev": 2.32, "above_valence_edge_in_r2scan_ev": 2.24}, {"charges": "0/−1", "above_valence_edge_in_hse06_ev": 4.41, "below_conduction_edge_in_hse06_ev": 0.93, "above_valence_edge_in_r2scan_ev": 3.56}], "vertical_levels": [{"from_charge": "+3", "to_charge": "+2", "above_valence_edge_in_hse06_ev": 1.94, "below_conduction_edge_in_hse06_ev": 3.4}, {"from_charge": "+2", "to_charge": "+3", "above_valence_edge_in_hse06_ev": -1.12, "below_conduction_edge_in_hse06_ev": 6.46, "notes_on_hse06": ["Here it lies within the valence band."]}, {"from_charge": "+2", "to_charge": "+1", "above_valence_edge_in_hse06_ev": 2.86, "below_conduction_edge_in_hse06_ev": 2.48}, {"from_charge": "+1", "to_charge": "+2", "above_valence_edge_in_hse06_ev": 0.51, "below_conduction_edge_in_hse06_ev": 4.83}, {"from_charge": "+1", "to_charge": "0", "above_valence_edge_in_hse06_ev": 4.23, "below_conduction_edge_in_hse06_ev": 1.11}, {"from_charge": "0", "to_charge": "+1", "above_valence_edge_in_hse06_ev": 1.83, "below_conduction_edge_in_hse06_ev": 3.51}, {"from_charge": "0", "to_charge": "−1", "above_valence_edge_in_hse06_ev": 5.52, "below_conduction_edge_in_hse06_ev": -0.18, "notes_on_hse06": ["Here it lies within the conduction band."]}, {"from_charge": "−1", "to_charge": "0", "above_valence_edge_in_hse06_ev": 3.25, "below_conduction_edge_in_hse06_ev": 2.09}], "u_by_charge_in_hse06_ev": {"+2": 0.69, "+1": 1.22, "0": 1.39}, "states_in_hse06": [{"charge": "+3", "unpaired_electrons": 3, "carriers": "on or beside the defect", "lowest_of_the_charges_tried_at_fermi_levels": "below 1.11 eV", "formation_energy_in_r2scan_ev": 4.29, "correction_included_in_hse06_ev": 2.53, "bonds_of_the_added_Os": "O at 1.91, O at 1.93, O at 1.94, O at 1.96, O at 2.08, O at 2.19 Å", "atoms_with_most_spin": [{"atom": "Os105", "spin": 2.06}, {"atom": "O101", "spin": 0.21, "from_the_added_atom_angstrom": 1.9, "bonds": "Al at 1.91, Os at 1.91, Mg at 2.04 Å"}, {"atom": "O91", "spin": 0.18, "from_the_added_atom_angstrom": 1.9, "bonds": "Al at 1.82, Al at 1.94, Os at 1.94 Å"}, {"atom": "O79", "spin": 0.16, "from_the_added_atom_angstrom": 1.9, "bonds": "Al at 1.89, Os at 1.93, Mg at 2.15 Å"}], "unpaired_electrons_tried_in_either_method": [1, 3, 5], "starts": {"HSE06": 1, "r²SCAN": 19}, "largest_force_ev_per_angstrom": 0.037, "relaxed_positions_of_atoms_that_moved_over_0.15_angstrom": {"Al11": [9.0, 2.82, 1.11], "Al16": [6.59, 5.69, 6.01], "Al17": [2.39, 4.37, 1.6], "Al19": [10.04, 4.71, 2.99], "Al25": [4.5, 3.25, 6.73], "Al27": [7.1, 5.01, 0.91], "Mg31": [8.53, 3.75, 5.59], "Mg32": [3.46, 6.35, 6.82], "Mg33": [9.97, 6.73, 0.59], "Mg39": [3.07, 4.52, 9.37], "O45": [7.82, 4.96, 7.27], "O49": [3.07, 6.47, 8.73], "O53": [0.1, 6.3, 2.45], "O54": [2.84, 3.11, 5.67], "O55": [3.31, 3.03, 8.09], "O60": [3.42, 3.0, 1.19], "O63": [0.82, 4.39, 7.52], "O64": [9.95, 4.78, 4.76], "O71": [7.48, 5.92, 9.48], "O76": [8.77, 4.66, 1.4], "O77": [1.58, 4.08, 3.17], "O79": [6.91, 3.44, -0.12], "O81": [9.68, 2.9, 2.8], "O82": [1.57, 4.79, 10.58], "O84": [0.42, 2.26, 5.93], "O88": [9.7, 2.9, 10.02], "O91": [5.97, 2.79, 7.9], "O97": [5.22, 2.5, 5.3], "O101": [4.96, 5.17, 9.78], "Os105": [6.39, 4.49, 8.71]}}, {"charge": "+2", "unpaired_electrons": 4, "carriers": "on or beside the defect", "lowest_of_the_charges_tried_at_fermi_levels": "above 1.11 eV and below 1.80 eV", "formation_energy_in_r2scan_ev": 4.73, "correction_included_in_hse06_ev": 1.22, "bonds_of_the_added_Os": "O at 1.92, O at 1.94, O at 1.98, O at 2.00, O at 2.37 Å", "atoms_with_most_spin": [{"atom": "Os105", "spin": 2.9}, {"atom": "O91", "spin": 0.23, "from_the_added_atom_angstrom": 1.9, "bonds": "Al at 1.80, Os at 1.92, Al at 2.02 Å"}, {"atom": "O101", "spin": 0.18, "from_the_added_atom_angstrom": 2.4, "bonds": "Al at 1.83, Al at 2.03, Mg at 2.04, Os at 2.37 Å"}, {"atom": "O71", "spin": 0.18, "from_the_added_atom_angstrom": 1.9, "bonds": "Al at 1.90, Os at 1.94, Al at 2.01, Al at 2.13 Å"}], "unpaired_electrons_tried_in_either_method": [0, 2, 4], "starts": {"HSE06": 1, "r²SCAN": 12}, "largest_force_ev_per_angstrom": 0.046, "relaxed_positions_of_atoms_that_moved_over_0.15_angstrom": {"Al4": [9.68, 0.99, 5.83], "Al10": [2.69, 4.45, 4.64], "Al16": [6.52, 5.68, 6.07], "Al17": [2.33, 4.34, 1.7], "Al18": [4.57, 6.9, 9.84], "Al19": [9.63, 4.75, 2.95], "Al22": [6.82, 7.82, 2.39], "Al25": [4.55, 3.32, 6.87], "Al27": [6.8, 5.04, 0.9], "Al29": [1.6, 2.81, 7.09], "Mg31": [8.5, 3.76, 5.65], "Mg32": [3.49, 6.33, 6.87], "Mg33": [10.0, 6.69, 0.53], "Mg38": [5.71, 8.48, 7.23], "Mg39": [3.34, 4.46, 9.66], "Mg40": [3.96, 8.64, 4.34], "Mg41": [5.37, 2.68, 1.35], "Mg42": [0.72, 2.28, 3.84], "Mg44": [3.47, 1.2, 5.04], "O45": [7.85, 5.02, 7.26], "O49": [3.2, 6.37, 8.81], "O53": [-0.01, 6.22, 2.42], "O54": [2.9, 3.15, 5.83], "O55": [3.41, 3.06, 8.28], "O57": [1.26, 1.93, 8.63], "O60": [3.4, 3.0, 1.15], "O61": [8.3, 1.93, 5.16], "O63": [0.65, 4.3, 7.4], "O64": [9.88, 4.74, 4.71], "O70": [3.18, 0.57, 7.29], "O75": [9.18, 9.47, 6.37], "O76": [8.49, 4.7, 1.51], "O77": [1.71, 3.93, 3.28], "O78": [4.34, 4.74, 4.19], "O79": [6.94, 3.23, 0.17], "O81": [9.56, 2.92, 2.74], "O82": [1.61, 4.8, 10.63], "O83": [4.65, 0.83, 9.43], "O84": [0.6, 2.06, 5.87], "O85": [3.97, 8.15, 6.43], "O87": [1.33, 8.47, 7.5], "O88": [9.52, 3.01, 9.98], "O89": [2.28, 9.85, 5.21], "O90": [4.65, 0.78, 1.67], "O91": [6.12, 2.71, 7.99], "O95": [2.07, 5.77, 5.6], "O97": [5.26, 2.52, 5.45], "O101": [5.18, 5.2, 10.11], "Os105": [6.94, 4.22, 8.85]}}, {"charge": "+1", "unpaired_electrons": 3, "carriers": "on or beside the defect", "lowest_of_the_charges_tried_at_fermi_levels": "above 1.80 eV and below 3.02 eV", "formation_energy_in_r2scan_ev": 5.72, "correction_included_in_hse06_ev": 0.43, "bonds_of_the_added_Os": "O at 1.95, O at 1.97, O at 1.99, O at 2.04 Å", "atoms_with_most_spin": [{"atom": "Os105", "spin": 2.32}, {"atom": "O91", "spin": 0.16, "from_the_added_atom_angstrom": 2.0, "bonds": "Al at 1.79, Al at 1.84, Os at 1.97 Å"}, {"atom": "O71", "spin": 0.14, "from_the_added_atom_angstrom": 1.9, "bonds": "Al at 1.88, Os at 1.95, Al at 1.99, Al at 2.08 Å"}, {"atom": "O45", "spin": 0.12, "from_the_added_atom_angstrom": 2.0, "bonds": "Al at 1.88, Al at 1.92, Os at 1.99, Mg at 2.28 Å"}], "unpaired_electrons_tried_in_either_method": [1, 3, 5], "starts": {"HSE06": 1, "r²SCAN": 15}, "largest_force_ev_per_angstrom": 0.017, "relaxed_positions_of_atoms_that_moved_over_0.15_angstrom": {"Al16": [6.57, 5.68, 6.08], "Al18": [4.59, 6.92, 9.88], "Al19": [9.97, 4.75, 2.89], "Al27": [6.92, 5.03, 0.84], "Mg37": [1.51, 7.25, 9.09], "Mg39": [3.44, 4.54, 9.36], "O45": [7.94, 5.09, 7.21], "O49": [3.28, 6.47, 8.72], "O53": [0.12, 6.35, 2.4], "O76": [8.76, 4.78, 1.39], "O82": [1.8, 4.8, 10.43], "O87": [1.33, 8.47, 7.5], "O88": [9.8, 2.93, 10.08], "O101": [5.14, 5.22, 10.18], "O103": [5.01, 5.08, 6.73], "Os105": [7.14, 4.2, 8.8]}}, {"charge": "0", "unpaired_electrons": 2, "carriers": "on or beside the defect", "lowest_of_the_charges_tried_at_fermi_levels": "above 3.02 eV and below 4.41 eV", "formation_energy_in_r2scan_ev": 7.96, "bonds_of_the_added_Os": "O at 1.99, O at 2.02, O at 2.03, O at 2.09 Å", "atoms_with_most_spin": [{"atom": "Os105", "spin": 1.63}, {"atom": "O91", "spin": 0.12, "from_the_added_atom_angstrom": 2.0, "bonds": "Al at 1.76, Al at 1.81, Os at 2.02 Å"}, {"atom": "O71", "spin": 0.1, "from_the_added_atom_angstrom": 2.0, "bonds": "Al at 1.85, Al at 1.98, Os at 1.99, Al at 2.04 Å"}], "unpaired_electrons_tried_in_either_method": [0, 2, 4], "starts": {"HSE06": 1, "r²SCAN": 12}, "largest_force_ev_per_angstrom": 0.042, "relaxed_positions_of_atoms_that_moved_over_0.15_angstrom": {"Al16": [6.58, 5.68, 6.1], "O45": [8.0, 5.12, 7.13], "O76": [9.26, 4.7, 1.26], "O88": [9.89, 2.8, 10.11], "Os105": [7.32, 4.09, 8.75]}}, {"charge": "−1", "unpaired_electrons": 1, "carriers": "on or beside the defect", "lowest_of_the_charges_tried_at_fermi_levels": "above 4.41 eV", "formation_energy_in_r2scan_ev": 11.53, "correction_included_in_hse06_ev": 0.01, "bonds_of_the_added_Os": "O at 2.01, O at 2.10, O at 2.11, O at 2.17, Mg at 3.22 Å", "atoms_with_most_spin": [{"atom": "Os105", "spin": 0.85}], "other_minima": [{"uncorrected_energy_over_this_in_hse06_ev": 0.58, "unpaired_electrons": 3}], "unpaired_electrons_tried_in_either_method": [1, 3, 5], "starts": {"HSE06": 3, "r²SCAN": 12}, "largest_force_ev_per_angstrom": 0.024, "relaxed_positions_of_atoms_that_moved_over_0.15_angstrom": {"Al15": [10.24, 1.42, 9.06], "Al16": [6.53, 5.71, 6.1], "Mg31": [8.56, 3.8, 5.58], "Mg36": [0.12, 4.39, 9.44], "O45": [7.96, 5.23, 7.05], "O57": [1.39, 1.68, 8.35], "O73": [9.96, 10.27, 10.25], "O74": [6.55, 7.44, 6.05], "O88": [9.96, 2.71, 10.17], "O91": [6.34, 2.59, 7.75], "O103": [4.97, 5.09, 6.74], "Os105": [7.44, 4.09, 8.74]}}]}